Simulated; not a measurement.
{"formula": "Zr6PtZn", "space_group": "I4/mmm", "property": "plasma frequency and Fermi velocity", "method": {"name": "r²SCAN", "program": "The DFT code and BoltzTraP2 26.3.1", "known_error": "In our tests on 28 metals, its plasma frequencies missed the measured ones by 13% in the median and were mostly too high, most of all in the magnets Fe and FeSn, at 1.7 and 2.6 times the measured."}, "notes": ["BoltzTraP2 interpolated the bands from 16422 irreducible k-points. The sums over the Fermi surface are at 300 K, without spin–orbit coupling. The plasma frequency is Drude's, unscreened. All electrons are taken to have one mean free path λ, which isn't calculated. Correlations that make electrons heavier are left out."], "values": {"plasma_frequency_eV": 2.86, "rms_fermi_velocity_1e5_m_per_s": 3.11, "resistivity_times_mean_free_path_1e-16_ohm_m2": 20.5, "lowest_plasma_frequency_eV": 2.64, "highest_plasma_frequency_eV": 2.96, "resistivity_times_mean_free_path_along_best_axis_1e-16_ohm_m2": 18.9, "resistivity_times_mean_free_path_along_worst_axis_1e-16_ohm_m2": 24.8}, "structure": {"cell": {"a": 4.521, "c": 16.362}, "sites": [["Zr", "4e", 0, 0, 0.2509], ["Zr", "8g", 0, 0.5, 0.1123], ["Pt", "2a", 0, 0, 0], ["Zn", "2b", 0, 0, 0.5]], "relaxed_in": "r²SCAN", "starting_structure": "a calculated one from the Alexandria database"}, "ground_state": {"method": "r²SCAN", "program": "dft", "energy_above_hull_meV_per_atom": 57, "magnetic_order": "none"}, "notes_on_the_results": {"notes": ["The plasma frequency is 2.96 eV in the ab plane and 2.64 along c, with a root mean square of 2.86. On their own k-mesh, these sums have 0.68 states per eV and atom at the Fermi level.", "The resistivity times λ is 18.9 × 10⁻¹⁶ Ω m² in the ab plane and 24.8 along c, with a harmonic mean of 20.5."]}, "run_times": {"this_property": ["r²SCAN single point with band energies (8 atoms, 288 k-points, bands at 48 k-points): 11 s on 4 vCPUs (AMD EPYC).", "r²SCAN single point with band energies, 25 runs (8 atoms, 288 k-points): from 7 s (bands at 157 k-points) to 48 s (bands at 1,452 k-points) on 16 vCPUs, summing to 9.1 min.", "BoltzTraP2, band interpolation and Boltzmann transport, 5 runs (8 atoms): from 4 s (7 bands, 48 irreducible k-points) to 31 s (8 bands, 1,885 irreducible k-points) on 4 vCPUs (Intel Xeon), summing to 60 s.", "BoltzTraP2, band interpolation and Boltzmann transport, 2 runs (8 atoms, 8 bands): 3.5 min (5,808 irreducible k-points) and 26 min (16,422 irreducible k-points) on 32 vCPUs (AMD EPYC).", "Together these used 18 vCPU-hours."]}}